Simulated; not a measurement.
{"formula": "Ba3Sb4Se9", "space_group": "P2_1/c", "property": "spin–orbit splittings at the band edges", "method": {"name": "r²SCAN with spin–orbit coupling", "program": "dft", "known_error": "In our tests on 11 semiconductors with no atom heavier than tellurium, r²SCAN's split-off energies were typically 5% under the measured ones (in Carrier and Wei, arXiv:cond-mat/0403409), while its gaps are usually too narrow, and its spin splittings have had only one test against measurement (Sakano et al., arXiv:1205.3005)."}, "notes": ["The bands, and so the gap, were made self-consistent with spin–orbit coupling, with no atom moved.", "The crystal has an inversion, which with time reversal keeps every level twofold, so no band's spins are split.", "Coordinates of k are in the reciprocal axes of the conventional cell.", "The remaining notes are on the crystal's structure and ground state.", "Without spin–orbit coupling, a narrow gap in r²SCAN+rVV10 of a compound of Sb, Te, Hg or Tl can be too wide as well as too narrow."], "values": {"r²SCAN_gap_without_the_coupling_eV": 1.17, "r²SCAN_gap_with_the_coupling_eV": 1.1, "valence_top_at": "near k = (0.38, 0, 0.04)", "conduction_bottom_at": "Γ", "valence_spin_splitting_meV": 0, "valence_spin_splitting_coefficient_α_eV_Å": 0, "conduction_spin_splitting_meV": 0, "conduction_spin_splitting_coefficient_α_eV_Å": 0}, "structure": {"cell": {"a": 4.372, "b": 17.4, "c": 26.084, "beta": 99.56}, "sites": [["Ba", "4e", 0.0192, 0.0586, 0.2676], ["Ba", "4e", 0.0728, 0.1712, 0.8262], ["Ba", "4e", 0.195, 0.125, 0.4499], ["Sb", "4e", 0.3206, 0.659, 0.511], ["Sb", "4e", 0.4287, 0.0913, 0.6071], ["Sb", "4e", 0.4329, 0.0337, 0.1099], ["Sb", "4e", 0.501, 0.744, 0.3231], ["Se", "4e", 0.0985, 0.6377, 0.8093], ["Se", "4e", 0.1178, 0.6387, 0.3504], ["Se", "4e", 0.1996, 0.0535, 0.9335], ["Se", "4e", 0.2063, 0.5662, 0.9609], ["Se", "4e", 0.2809, 0.2298, 0.0358], ["Se", "4e", 0.3512, 0.7467, 0.5916], ["Se", "4e", 0.3973, 0.5497, 0.1359], ["Se", "4e", 0.4535, 0.5372, 0.6979], ["Se", "4e", 0.4669, 0.7051, 0.227]], "relaxed_in": "r²SCAN+rVV10", "starting_structure": "a guess, made by putting other elements into another crystal's structure, and relaxing or resizing it with learned potentials"}, "ground_state": {"method": "r²SCAN+rVV10", "program": "dft", "energy_above_hull_meV_per_atom": 1, "magnetic_order": "none"}, "notes_on_the_results": {"notes": ["Without the coupling, neither edge is a threefold level that lies clear of the other bands, so no split-off energy is given."]}, "run_times": {"this_property": ["r²SCAN single point, 2 runs (64 atoms): 18 s (8 k-points) and 39 s (24 k-points) on 16 vCPUs (AMD EPYC).", "r²SCAN single point with band energies, 3 runs (64 atoms, 8 k-points): from 43 s (bands at 20 k-points) to 2.0 min (bands at 24 k-points) on 16 vCPUs, summing to 3.8 min.", "r²SCAN+SOC single point with band energies (64 atoms, 8 k-points, with a search for the band edges over many further k-points): 3.0 min on 16 vCPUs (AMD EPYC).", "Together these used 2.1 vCPU-hours."]}}